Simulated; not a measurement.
{"formula": "BaIn2Sn2", "space_group": "I4/mmm", "property": "band gap", "method": {"name": "HSE06, without phonons or spin–orbit coupling", "program": "dft", "known_error": "In our tests HSE06 closed several narrow gaps, of up to 0.3 eV, and an optical one of 0.75 eV. A zero can also be false where the real crystal has a lower symmetry."}, "notes": ["The remaining notes are on the crystal's structure and ground state.", "Another structure of this formula, one from OQMD in space group I4/mmm too but with its atoms arranged differently, lies 38 meV per atom below the crystal.", "r²SCAN puts grey tin, the reference for Sn, about 0.1 eV per atom too far below white tin, the metal (against the real difference in Mehl et al., arXiv:2010.07168). So a metal's formation energy can be about 0.1 eV too high for each Sn atom, as our fit to measured intermetallics also finds, with a wide scatter. That changes its energy above the hull only where elemental Sn is a competing phase."], "values": {"band_gap_eV": 0.0, "band_gap_with_spin_orbit_eV": null}, "structure": {"cell": {"a": 4.953, "c": 13.062}, "sites": [["Ba", "2a", 0, 0, 0], ["In", "4d", 0, 0.5, 0.25], ["Sn", "4e", 0, 0, 0.3821]], "relaxed_in": "r²SCAN", "starting_structure": "a calculated one from the Alexandria database"}, "ground_state": {"method": "r²SCAN", "program": "dft", "energy_above_hull_meV_per_atom": 55, "band_gap_eV": 0.0, "band_gap_with_spin_orbit_eV": 0.0, "magnetic_order": "none"}, "notes_on_the_results": {"notes": ["HSE06 with spin–orbit coupling wasn't run, since so plain a metal would have no gap with it either."]}, "run_times": {"this_property": ["HSE06 single point with band energies (5 atoms, 147 k-points, bands at 9 k-points): 26 s on 16 vCPUs (Intel Xeon)."]}}